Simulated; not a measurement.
{"formula": "TiO2", "space_group": "Pbca", "property": "point defect", "of": {"defect": "Ga on Ti's site"}, "method": {"name": "r²SCAN supercell at one k-point, searched from several starting structures in PBEsol, corrected for its size, and set against HSE06's band edges", "program": "VASP 6.6.1, with our DFT code for the band edges and the permittivity, and pydefect 0.10.1 for the correction", "known_error": "Twenty-four acceptors' levels were 0.26 eV from measured ones on average, and mostly too deep; formation energies were 0.5 eV off for Schottky and Frenkel pairs, nearly all in halides, and a like calculation of neutral oxygen vacancies was 0.8 eV off."}, "notes": ["Charges from +3 to −1 were calculated, in a supercell of 96 atoms whose images lie 10.7 Å apart. There, at one mean-value k-point, away from Γ, VASP relaxed 15 defect structures with PBEsol, and then, with r²SCAN, the best at each charge that the defect held. A relaxation stops, often at its first step in the second functional, once it is predicted to gain under 4 meV more in the first or 8 meV in the second, and that gain is counted. One that runs out of steps may have up to 50 meV left. The size correction (after Kumagai and Oba) uses a static permittivity of 51 to 78 by axis.", "Its structure at a charge of +1 isn't described here, and may differ by bonds that are broken or made. Only the nearest neighbours are listed, so longer bonds may be left out. In such a compound of Ti, HSE06's gap may be too wide as well as too narrow, and the levels' depths err with it. The edges' error also passes into the formation energies of charged states, and of those with a shallow or localised carrier.", "The remaining notes are on the crystal's structure and ground state.", "The gap in r²SCAN is typically 20 to 30% too narrow, by our tests."], "caution": "Some of these results are doubtful; see the notes after them.", "structure": {"cell": {"a": 5.135, "b": 9.189, "c": 5.454}, "sites": [["Ti", "8c", 0.1382, 0.129, 0.0944], ["O", "8c", 0.0353, 0.7302, 0.11], ["O", "8c", 0.1829, 0.5103, 0.3511]], "relaxed_in": "r²SCAN", "starting_structure": "a measured one from the Crystallography Open Database"}, "values": {"host_band_gap_eV": 3.87, "stable_charges": null, "transition_levels": [{"charges": "+2/+1", "above_valence_band_eV": null, "below_conduction_band_eV": null}, {"charges": "+1/-1", "above_valence_band_eV": null, "below_conduction_band_eV": null}], "formation_energy_with_fermi_level_at_valence_band_top_eV": {"+2": 0.3, "+1": null, "-1": 2.63}, "formation_energy_with_fermi_level_in_mid_gap_eV": 0.7, "growth_for_these_energies": {"favours_the_defect": "most", "chemical_potentials_from_elements_at_0_K_eV": {"Ga": -3.57, "Ti": -7.76}, "in_equilibrium_with": ["O₂ gas at 1000 K and 1 bar", "solid Ga₂O₃ from the Materials Project"]}, "unpaired_electrons": {"+2": 1, "+1": 0, "-1": 0}}, "ground_state": {"method": "r²SCAN", "program": "our DFT code", "energy_above_hull_meV_per_atom": 0, "magnetic_order": "none"}, "notes_on_the_results": {"notes": ["Aligned by the mean electrostatic potential, HSE06's valence-band top lies 0.63 eV below r²SCAN's, and its conduction-band bottom 0.51 eV above r²SCAN's, whose gap is 2.72 eV with the supercell's settings. Unless it is said below, a deep level stays put while those edges move, so its depth changes by that edge's shift.", "At a charge of −1, it has 6 O at 1.94 to 2.01 Å, where Ti had 6 O at 1.86 to 2.06 Å. At a charge of +2, with one unpaired electron and 80% of the atoms' spin on two O, it has 5 O at 1.79 to 2.07 Å, where Ti had 6 O at 1.86 to 2.06 Å (of which 1 O is now 2.67 Å away), and lies 0.6 Å off the site, and one O atom has moved 1.3 Å off its site.", "The following capture's numbers are only for information, and aren't settled, since one of its two states is never stable. At a charge of 0 the defect can capture an electron from the conduction-band bottom, which frees 3.33 eV. The atoms then move, by 1.8 amu^½ Å in mass-weighted distance, and give 1.05 eV to phonons, so the emission peaks at 2.29 eV. Of that relaxation, 0.27 eV is the correction for the cell's size, mostly for the ions' polarisation beyond it. The motion and its forces are only those within the cell. By the forces that set off that motion, the phonons' mean energy is 62 meV, and so the Huang–Rhys factor is 17. That makes the band 0.60 eV wide at half its height in the cold, and 0.66 eV at 300 K. The two states' parabolas cross 1.2 eV up, which is the classical barrier to capture without light. Any error in HSE06's gap passes into these energies. This capture is at the level (0/−1), 0.54 eV above the valence-band top and 3.33 eV below the conduction-band bottom. That isn't among the levels above, since the state at a charge of 0 misses being stable by 0.24 eV where it comes nearest. In that state the hole traps itself. 70% of its orbital is on one O. The O's 2 bonds to Ti, of 1.88 to 1.97 Å, lengthen by 0.18 Å, and its bond to Ga, of 1.94 Å, lengthens by 0.02 Å.", "These further numbers aren't settled. A state at a charge of +3 isn't counted, since this method can't put a further, loosely held hole on the same footing as the trapped first one. If it is counted, then by r²SCAN's own states, at +3, +2, +1 and −1, without the trapped one, (+3/+2) lies 0.17 eV above the valence-band top.", "The closed shell at a charge of +1 came out unstable beside a stable open one, from whose structure it wasn't started. So a lower form or spin of it may have been missed, and its energy and levels aren't settled.", "These numbers aren't settled, and are only for information. The charges that came out stable are +2 and −1. With the Fermi level at the valence-band top, the formation energy came out at 1.50 eV at a charge of +1. Counted from the valence-band top, the runs put the level (+2/−1) at 0.78 eV.", "With the Fermi level at the valence-band top, the formation energy is 2.10 eV at a charge of 0. By these runs that charge is never stable.", "O₂ is taken as no richer than at 1000 K and 1 bar, and all else is at 0 K. With the Fermi level less than 1.23 eV below the conduction-band bottom its energy is below zero, so it would form until it had pushed the Fermi level back.", "Another form of this crystal is 5 meV per atom lower, so this one may be unstable to a distortion that this supercell can't hold."]}, "run_times": {"this_property": ["Our DFT code, r²SCAN single point (24 atoms, 36 k-points): 10 s on 4 vCPUs (AMD EPYC).", "Our DFT code, HSE06 single point with band energies (24 atoms, 54 k-points, bands at 1 k-point): 77 s on 16 vCPUs (AMD EPYC).", "Our DFT code, r²SCAN single point with band energies (24 atoms, 72 k-points, bands at 4 k-points): 15 s on 4 vCPUs (AMD EPYC).", "Our DFT code, r²SCAN DFPT Γ-point phonons, permittivity and Born charges with their ground state (24 atoms, 72 k-points, further k-points of its own for the field's response): 79 s on 16 vCPUs (AMD EPYC).", "pydefect, finite-size charge corrections, 25 runs: 1 to 3 s each on 4 vCPUs, summing to 59 s.", "Its runs, timed or not, include those on the perfect crystal, and any on an element, but not those behind its hull of competing phases."]}}